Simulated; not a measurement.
{"formula": "SrWO4", "space_group": "I4_1/a", "property": "the gap and the moments in a hybrid functional", "method": {"name": "a hybrid functional, starting from the crystal as relaxed in r²SCAN", "program": "dft", "settings": {"hybrid": "B3LYP"}, "run_in": "B3LYP", "as_run": ["The DFT code calculated the crystal as relaxed in r²SCAN, with no atom moved, in B3LYP, which has 20% exact exchange at every range, with parameters fitted to molecules."], "in_general": "Bands and any moments are made self-consistent in the hybrid from the ground state's magnetic order, with atoms held and without spin–orbit coupling. The less a crystal screens, the more exact exchange it needs. In our tests against 125 nonmagnetic solids' measured gaps, HSE06 was mostly nearer where PBE0 gave under 5 eV, which averaged 0.5 too wide. PBE0 was nearer above. Beyond 6.5 eV both fell short. The DFT code gives the levels and the moments, and our own scripts find the band edges among them."}, "notes": ["The DFT code calculated the crystal as relaxed in r²SCAN, with no atom moved, in B3LYP, which has 20% exact exchange at every range, with parameters fitted to molecules."], "values": {"band_gap_by_B3LYP_in_eV": 6.37}, "structure": {"origin_choice": 2, "cell": {"a": 5.431, "c": 11.93}, "sites": [["Sr", "4a", 0, 0.25, 0.125], ["W", "4b", 0, 0.25, 0.625], ["O", "16f", 0.1411, 0.015, 0.7076]], "relaxed_in": "r²SCAN", "starting_structure": "a calculated one from the Materials Project"}, "notes_on_the_results": {"notes": ["Band gap (B3LYP): 6.37 eV, direct, at Γ. r²SCAN's own gap is 4.97 eV, and direct."]}, "run_times": {"this_calculation": ["B3LYP single point with band energies (12 atoms, 32 k-points, bands at 3 k-points): 43 s on 16 vCPUs (Intel Xeon)."]}}